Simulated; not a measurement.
{"formula": "CsAgZrS3", "space_group": "P2_1/m", "property": "relaxed structure and formation energy", "method": {"name": "r²SCAN+rVV10", "program": "dft"}, "notes": ["A learned potential took the relaxation's first steps, and DFT finished it. No distortion of lower symmetry was looked for, except any that an order of spins or orbitals brings, so the crystal may be unstable against one.", "The hull is built from a list of measured and predicted phases of these elements, in the same method. Most of those were relaxed by a learned potential and then loosely by DFT, which in a few left the potential's cell as it was.", "In our tests the cohesive energies of 22 transition metals missed by 0.4 eV per atom on average, and a compound carries its elements' errors in proportion.", "A label such as S1 counts that element's sites, in the structure's order.", "The formation energy is relative to bcc Cs, fcc Ag, ω-Zr (lower in r²SCAN+rVV10 than its usual form) and orthorhombic S₈.", "Our list of phases has no other structure of this formula, so none was compared.", "r²SCAN+rVV10 puts Cu's and Ag's filled d levels too high, so such a compound's gap is typically 0.6 to 1.1 eV too narrow, and can close."], "structure": {"cell": {"a": 8.736, "b": 3.873, "c": 9.875, "beta": 112.92}, "sites": [["Cs", "2e", 0.2464, 0.25, 0.2728], ["Ag", "2e", 0.0703, 0.25, 0.6083], ["Zr", "2e", 0.6859, 0.25, 0.1526], ["S", "2e", 0.1284, 0.25, 0.876], ["S", "2e", 0.5244, 0.25, 0.8671], ["S", "2e", 0.7503, 0.25, 0.4246]], "relaxed_in": "r²SCAN+rVV10", "before_relaxation": {"source": "a calculated one from the Alexandria database", "space_group": "P2_1/m", "cell": {"a": 8.934, "b": 3.918, "c": 10.004, "beta": 113.39}, "sites": [["Cs", "2e", 0.2408, 0.25, 0.2669], ["Ag", "2e", 0.0762, 0.25, 0.6091], ["Zr", "2e", 0.6837, 0.25, 0.1542], ["S", "2e", 0.1347, 0.25, 0.8755], ["S", "2e", 0.5236, 0.25, 0.8676], ["S", "2e", 0.7525, 0.25, 0.4261]]}}, "values": {"formation_energy_eV_per_atom": -1.413, "energy_above_hull_meV_per_atom": 0, "cohesive_energy_eV_per_atom": 4.61, "band_gap_eV": 1.09, "gap_is_direct": false, "least_direct_gap_eV": 1.19, "density_g_per_cm3": 4.62, "volume_Å3_per_atom": 25.64, "magnetic_order": "none", "dimensions_of_bonding": 3, "is_polar": false, "nearest_neighbours_Å": {"Ag–S": 2.49, "Zr–S": 2.52, "Cs–S": 3.44}, "neighbours": {"Cs": "8 S at 3.44 to 4.06 Å, 2 Cs at 3.87 Å and 2 Ag at 3.91 Å", "Ag": "4 S (1 at 2.49, 2 at 2.59 and 1 at 2.68 Å), 2 Ag at 2.79 Å and 2 Zr at 3.15 Å [AgS₄ tetrahedron, angles 97 to 117°]", "Zr": "6 S (1 at 2.52, 2 at 2.61 and 3 at 2.62 Å) and 2 Ag at 3.15 Å [ZrS₆ octahedron, angles 81 to 103°]", "S1": "1 Ag at 2.49 Å, 2 Zr at 2.61 Å and 3 Cs (2 at 3.59 and 1 at 3.64 Å)", "S2": "3 Zr at 2.62 Å and 2 Cs at 3.44 Å", "S3": "1 Zr at 2.52 Å, 3 Ag (2 at 2.59 and 1 at 2.68 Å) and 3 Cs (2 at 3.55 and 1 at 4.06 Å)"}, "shortest_distances_of_other_pairs_Å": {"Zr–Zr": 3.87}, "lowest_mixture_of_other_formulas": [{"formula": "Cs2Ag2ZrS4", "space_group": "P4_2/mcm", "share_of_atoms": 0.75, "formation_energy_eV_per_atom": -1.236, "structure_is_by_analogy": true}, {"formula": "ZrS2", "space_group": "P-3m1", "share_of_atoms": 0.25, "formation_energy_eV_per_atom": -1.796, "structure_is_from": "the Materials Project"}], "energy_above_that_mixture_meV_per_atom": -37}, "notes_on_the_results": {"notes": ["Through its 4 S, Ag shares edges with 2 Ag and 2 Zr, and corners with 2 Ag (Ag–S–Ag 97°) and 1 Zr. Through its 6 S, Zr shares edges with 2 Ag and 4 Zr, and a corner with 1 Ag. That count leaves out Cs.", "The relaxed crystal is itself among the listed phases, one from OQMD.", "No moments survive from a start with parallel spins.", "The band gap is indirect, from Γ to the zone-boundary point k = (0, 0, 0.5). The least direct gap lies at Γ. Here k is in the reciprocal axes of the conventional cell."], "on_the_method": {"known_error": "On compounds with a large volume per atom in our tests, it missed measured formation enthalpies by 0.06 eV per atom and volumes by 1.7% on average. Its competing phases and elements may have used any of our builds. Put on one zero, their energies agreed within 0.13 meV per atom in nine of ten, but about one magnetic run in fifty ended in another state."}}, "run_times": {"relaxation_and_ground_state": ["The learned potential PET-MAD, first guess at the structure, which DFT may not use (12 atoms): 12 s on 4 vCPUs (AMD EPYC).", "r²SCAN+rVV10 single point (12 atoms, 32 k-points, spin-polarised): 29 s on 4 vCPUs (Intel Xeon).", "r²SCAN+rVV10 single point (12 atoms, 120 k-points): 12 s on 16 vCPUs (Intel Xeon).", "r²SCAN+rVV10 relaxation (12 atoms, 32 k-points, 6 steps): 7 s on 16 vCPUs (AMD EPYC).", "r²SCAN+rVV10 single point with band energies (12 atoms, 36 k-points, bands at 86 k-points): 18 s on 16 vCPUs (Intel Xeon).", "r²SCAN+rVV10 single point with band energies, 2 runs (12 atoms, 36 k-points): 22 s (bands at 10 k-points) and 28 s (bands at 21 k-points) on 4 vCPUs (Intel Xeon).", "Together these used 16 vCPU-minutes."]}}